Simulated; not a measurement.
{"formula": "CdH2I5", "space_group": "P1", "property": "relaxed structure and formation energy", "method": {"name": "r²SCAN+rVV10", "program": "dft", "known_error": "On molecular and organic crystals with hydrogen in our tests, none with a Hubbard U, it put 14 formation energies 0.1 eV per atom below their measured enthalpies, and made volumes 5% too small, on average. Its competing phases and elements may have used any of our builds. Put on one zero, their energies agreed within 0.13 meV per atom in nine of ten, but about one magnetic run in fifty ended in another state."}, "notes": ["A learned potential took the relaxation's first steps, and DFT finished it. No distortion of lower symmetry was looked for, except any that an order of spins or orbitals brings, so the crystal may be unstable against one.", "The values with spin–orbit coupling rest on a further run, with no atom moved. All the others leave it out.", "The hull is built from a list of measured and predicted phases of these elements, in the same method. Most of those were relaxed by a learned potential and then loosely by DFT, which in a few left the potential's cell as it was.", "The states at the Fermi level are averaged over about 0.1 eV.", "The formation energy leaves out zero-point energy, which matters with so much hydrogen.", "A label such as H1 counts that element's sites, in the structure's order.", "The formation energy is relative to hcp Cd, H₂ molecules and solid I₂.", "Our list of phases has no other structure of this formula, so none was compared."], "caution": "Some of these results are doubtful; see the notes after them.", "values": {"formation_energy_eV_per_atom": -0.149, "energy_above_hull_meV_per_atom": 118, "cohesive_energy_eV_per_atom": 1.81, "band_gap_eV": 0.0, "states_at_fermi_level_per_eV_per_atom": 0.07, "unenhanced_sommerfeld_coefficient_mJ_per_K2_per_mol_of_atoms": 0.16, "density_g_per_cm3": 4.02, "volume_Å3_per_atom": 38.69, "magnetic_order": "none", "formation_energy_with_spin_orbit_eV_per_atom": -0.141, "band_gap_with_spin_orbit_eV": 0.0, "states_at_fermi_level_with_spin_orbit_per_eV_per_atom": 0.07, "dimensions_of_bonding": 1, "is_polar": true, "nearest_neighbours_Å": {"H–I": 1.78, "Cd–I": 2.74}, "neighbours": {"Cd": "4 I at 2.74 to 2.85 Å [CdI₄ tetrahedron, angles 95 to 132°]", "H1 and H2": "2 I (1 at 1.78 and 1 at 2.06 to 2.13 Å) (170 to 176° apart)", "I1": "1 Cd at 2.82 Å and 2 I at 3.25 and 3.34 Å", "I2": "1 H at 2.13 Å and 1 Cd at 2.74 Å", "I3 and I5": "1 H at 1.78 Å and 1 Cd at 2.84 to 2.85 Å", "I4": "1 H at 2.06 Å and 2 I at 3.25 and 3.34 Å (I–I–I 171°)"}, "lowest_mixture_of_other_formulas": [{"formula": "CdI2", "space_group": "P6_3mc", "share_of_atoms": 0.375, "formation_energy_eV_per_atom": -0.71, "structure_is_from": "the Materials Project"}, {"formula": "I2", "share_of_atoms": 0.375}, {"formula": "H2", "space_group": "I4/mmm", "share_of_atoms": 0.25, "formation_energy_eV_per_atom": -0.004, "structure_is_from": "the Materials Project"}], "energy_above_that_mixture_meV_per_atom": 118}, "structure": {"cell": {"a": 6.566, "b": 6.884, "c": 7.885, "alpha": 110.58, "beta": 108.2, "gamma": 94.64}, "sites": [["Cd", "1a", 0, 0, 0], ["H", "1a", 0.1379, 0.5049, 0.9589], ["H", "1a", 0.5947, 0.0471, 0.6207], ["I", "1a", 0.0591, 0.9954, 0.3683], ["I", "1a", 0.0197, 0.6221, 0.738], ["I", "1a", 0.2534, 0.4203, 0.1498], ["I", "1a", 0.5567, 1.0095, 0.3408], ["I", "1a", 0.5814, 0.0908, 0.8531]], "relaxed_in": "r²SCAN+rVV10", "before_relaxation": {"source": "a calculated one from the Alexandria database", "space_group": "P1", "cell": {"a": 6.53, "b": 7.133, "c": 8.281, "alpha": 96.71, "beta": 109.35, "gamma": 91.95}, "sites": [["Cd", "1a", 0, 0, 0], ["H", "1a", 0.1729, 0.5038, 0.9676], ["H", "1a", 0.5986, 0.018, 0.581], ["I", "1a", 0.035, 0.8882, 0.3278], ["I", "1a", 0.0778, 0.6908, 0.7926], ["I", "1a", 0.2876, 0.3412, 0.1246], ["I", "1a", 0.5425, 0.8827, 0.3387], ["I", "1a", 0.6095, 0.1442, 0.7909]]}}, "notes_on_the_results": {"notes": ["The crystal's relaxation moved far from the starting structure.", "The strongest bonds, judged by their lengths, form chains, and the shortest contact between those is I–I at 3.25 Å.", "No lower state came from starting with parallel spins.", "In our runs, under 1% of the halogen-rich crystals that began from a measured structure were metals without moments. So the real crystal may distort, split its valences or take moments, and have a gap, though HSE06 seldom opened one in such a metal's own structure."]}, "run_times": {"relaxation_and_ground_state": ["The learned potential PET-MAD, first guess at the structure, which DFT may not use (8 atoms): 11 s on 4 vCPUs (AMD EPYC).", "r²SCAN+rVV10 single point, 2 runs (8 atoms): 21 s (72 k-points, light settings) and 35 s (36 k-points, spin-polarised) on 4 vCPUs (Intel Xeon).", "r²SCAN+rVV10 single point, 2 runs (8 atoms, 72 k-points, spin-polarised, light settings): 17 to 21 s each on 16 vCPUs (Intel Xeon).", "r²SCAN+rVV10 relaxation, 4 runs (8 atoms): from 20 s (120 k-points, 2 steps) to 3.9 min (120 k-points, spin-polarised, 16 steps) on 16 vCPUs (Intel Xeon), summing to 10 min.", "r²SCAN+rVV10 single point with band energies (8 atoms, 150 k-points, bands at 394 k-points): 36 s on 16 vCPUs (Intel Xeon).", "r²SCAN+rVV10 single point with density of states (8 atoms, 80 k-points, 640-point k-mesh for the density of states): 44 s on 16 vCPUs (Intel Xeon).", "r²SCAN+rVV10+SOC single point with density of states (8 atoms, 80 k-points, 640-point k-mesh for the density of states): 1.9 min on 16 vCPUs (Intel Xeon).", "Together these used 3.9 vCPU-hours."]}}